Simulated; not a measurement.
{"formula": "Na3Tl2NiO6", "space_group": "C2/m", "property": "band gap", "method": {"name": "HSE06, without phonons or spin–orbit coupling, but for the values that name the coupling", "program": "dft", "known_error": "In our tests on 44 magnetic insulators of 3d metals, HSE06 missed the measured gap, mostly an edge of absorption, by 0.7 eV on average, and was usually too wide."}, "notes": ["Whether the gap is direct is judged in the zone of the magnetic cell, which is twice as large as the crystal's primitive cell and folds its bands.", "That is with the moments along c, and is only an estimate, since a magnet's band edges may be other states in the two methods.", "The remaining notes are on the crystal's structure and ground state.", "r²SCAN+U can choose the wrong magnetic order, or give one to a crystal that really has none."], "values": {"band_gap_eV": 2.11, "gap_type": "indirect", "least_direct_gap_eV": 2.2, "band_gap_with_spin_orbit_eV": 2.11, "sizes_of_the_largest_moments_within_atomic_spheres_μB": {"Ni": 0.95}}, "structure": {"cell": {"a": 5.571, "b": 9.819, "c": 5.68, "beta": 108.54}, "sites": [["Na", "2a", 0, 0, 0], ["Na", "4g", 0, 0.3373, 0], ["Tl", "4h", 0, 0.1689, 0.5], ["Ni", "2d", 0, 0.5, 0.5], ["O", "4i", 0.2837, 0, 0.7007], ["O", "8j", 0.2291, 0.3477, 0.7196]], "relaxed_in": "r²SCAN+U (U = 2.4 eV on Ni)", "starting_structure": "a calculated one from the Alexandria database"}, "ground_state": {"method": "r²SCAN+U", "program": "dft", "energy_above_hull_meV_per_atom": 51, "band_gap_eV": 0.77, "band_gap_with_spin_orbit_eV": 0.77, "magnetic_order": "antiferromagnetic"}, "notes_on_the_results": {"notes": ["Spin–orbit coupling doesn't change the gap in r²SCAN+U on this structure, and so is taken not to change HSE06's."]}, "run_times": {"this_property": ["HSE06 single point with band energies (24 atoms, 30 k-points, bands at 8 k-points, spin-polarised): 39 s on 16 vCPUs (AMD EPYC)."]}}